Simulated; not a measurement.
{"formula": "NiCrCl6", "space_group": "P-31m", "property": "Bader charges", "method": {"name": "r²SCAN+U+rVV10 (U = 2.4 eV on Ni and 1 eV on Cr), with Bader's analysis of the density", "program": "our DFT code", "known_error": "In our tests on over 100 crystals, our DFT code's and VASP's mean charges of an element differed by 0.01 e in the median, and by about 0.3 e at most, in perchlorates, where our DFT code's match a calculation with all the electrons."}, "notes": ["A Bader charge is not an oxidation state: in a salt it's usually smaller, and in an alloy it also counts how the atoms share the space.", "Our own script averages the atoms' charges, and gives any maximum of the density on a bond between two like atoms of a non-metal or metalloid to those atoms.", "Electrons between the atoms, as in an electride, count as an atom's unless the density has a maximum there.", "The remaining notes are on the crystal's structure and ground state.", "r²SCAN+U+rVV10 can choose the wrong magnetic order, or give one to a crystal that really has none."], "caution": "The crystal's structure or ground state is in some doubt; see the notes after the results.", "structure": {"cell": {"a": 5.965, "c": 5.782}, "sites": [["Ni", "1a", 0, 0, 0], ["Cr", "1b", 0, 0, 0.5], ["Cl", "6k", 0.307, 0, 0.2514]], "relaxed_in": "r²SCAN+U+rVV10 (U = 2.4 eV on Ni and 1 eV on Cr)", "starting_structure": "a calculated one from the Alexandria database"}, "values": {"mean_charges_e": {"Ni": 1.14, "Cr": 1.67, "Cl": -0.47}, "mean_basin_volumes_Å3": {"Ni": 9.3, "Cr": 8.7, "Cl": 26.7}}, "ground_state": {"method": "r²SCAN+U+rVV10", "program": "our DFT code", "energy_above_hull_meV_per_atom": 123, "magnetic_order": "ferromagnetic", "kind_of_order_is_decided_in_this_method": false}, "notes_on_the_results": {"notes": ["The remaining notes are on the crystal's structure and ground state.", "The magnetic order is undecided, since the lowest states are too close to rank with confidence.", "The Ni ions lie on a symmetry axis and, by a rough count from the net moment, may have their d level partly filled. Uniform strains that split it led to no clearly lower state, but no run started from a Jahn–Teller distortion that alternates from ion to ion. So r²SCAN+U+rVV10 could have missed a gap that needs such a distortion, or an order of the orbitals or charges.", "The crystal comes out as a metal with its U, which suits insulators: a U favours moments, and an order of charges or orbitals that would open a gap can be missed."]}, "run_times": {"this_property": ["Our DFT code, r²SCAN+U+rVV10 single point with Bader charges (8 atoms, 768 k-points, spin-polarised): 38 s on 16 vCPUs (Intel Xeon)."]}}